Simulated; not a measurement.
{"formula": "ZrSiS", "space_group": "P4/nmm", "property": "the elastic constants, and the bulk, shear and Young's moduli", "method": {"name": "small strains, starting from the crystal as relaxed in PBE", "program": "our DFT code", "run_in": "PBE", "as_run": ["Our DFT code strained the relaxed crystal, in PBE."], "in_general": "The cell is strained slightly along each independent direction, its atoms are relaxed, and the elastic constants are read from the stresses, in the ground state's own method and magnetic order. The moduli are Hill's means for a dense polycrystal at 0 K. They say how a perfect crystal gives at first, and nothing of when it yields or breaks. Our DFT code, VASP or ABINIT gives the forces and stresses, and our own scripts fit the constants to them. Outside our DFT code they also relax the atoms, and they correct VASP's stress for its cutoff."}, "notes": ["Our DFT code strained the relaxed crystal, in PBE."], "values": {"bulk_modulus_in_GPa": 126, "shear_modulus_in_GPa": 88, "Young's_modulus_in_GPa": 214}, "structure": {"origin_choice": 2, "cell": {"a": 3.551, "c": 8.153}, "sites": [["Zr", "2c", 0.25, 0.25, 0.2687], ["Si", "2a", 0.75, 0.25, 0], ["S", "2c", 0.25, 0.25, 0.6222]], "relaxed_in": "PBE", "starting_structure": "a measured one from the Crystallography Open Database"}, "notes_on_the_results": {"notes": ["Elastic constants in GPa (atoms relaxed under strains of about 2%, x along a and y in the plane of a and b): C₁₁ = 256, C₁₂ = 72.1, C₁₃ = 77.2, C₃₃ = 184, C₄₄ = 84.4, C₆₆ = 125.", "A polycrystal, by Hill's mean: bulk modulus 126 GPa, shear modulus 87.8 GPa, Young's modulus 214 GPa, Poisson's ratio 0.22."]}, "run_times": {"this_calculation": ["Our DFT code, PBE relaxation in a fixed cell for the elastic constants, 4 runs (6 atoms, 3,249 k-points): from 12 s (4 steps) to 63 s (5 steps) on 16 vCPUs, summing to 2.1 min."]}}